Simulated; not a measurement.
{"formula": "Cu2ZrIn", "space_group": "P6_3/mmc", "property": "Bader charges", "method": {"name": "r²SCAN, with Bader's analysis of the density", "program": "our DFT code", "known_error": "In our tests on over 100 crystals, our DFT code's and VASP's mean charges of an element differed by 0.01 e in the median, and by about 0.3 e at most, in perchlorates, where our DFT code's match a calculation with all the electrons."}, "notes": ["A Bader charge is not an oxidation state: in a salt it's usually smaller, and in an alloy it also counts how the atoms share the space.", "Our own script averages the atoms' charges, and gives any maximum of the density on a bond between two like atoms of a non-metal or metalloid to those atoms.", "Electrons between the atoms, as in an electride, count as an atom's unless the density has a maximum there."], "structure": {"cell": {"a": 4.382, "c": 8.028}, "sites": [["Cu", "4f", "1/3", "2/3", 0.5969], ["Zr", "2c", "1/3", "2/3", 0.25], ["In", "2a", 0, 0, 0]], "relaxed_in": "r²SCAN", "starting_structure": "a calculated one from the Alexandria database"}, "values": {"mean_charges_e": {"Cu": -0.71, "Zr": 1.53, "In": -0.12}, "mean_basin_volumes_Å3": {"Cu": 15.7, "Zr": 15.1, "In": 20.3}}, "ground_state": {"method": "r²SCAN", "program": "our DFT code", "energy_above_hull_meV_per_atom": 0, "magnetic_order": "none"}, "run_times": {"this_property": ["Our DFT code, r²SCAN single point with Bader charges (8 atoms, 726 k-points): 15 s on 4 vCPUs (AMD EPYC)."]}}